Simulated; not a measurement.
{"formula": "Ag6Si2O7", "space_group": "C2/m", "property": "orbital make-up of the electronic states", "method": {"name": "r²SCAN, with Löwdin's projections of the states", "program": "our DFT code", "known_error": "In our tests on 61 crystals, our DFT code and VASP agreed within 0.05 eV on a centre and 1 point on a share nine times in ten, but another choice of orbitals often changes a share by 10 to 60% of itself, and typically moves a centre by 0.1 eV, or by 0.3 for an early metal's d and 0.7 for a metal's p."}, "notes": ["Our DFT code projects the states on free atoms' orbitals, made orthogonal by Löwdin's method, and our own script averages over energy, so counts and shares are approximate.", "A shell's centre is the mean energy of the middle 80% of its filled states, over all its element's atoms, and its marks are the means around their 10% and 90% points. Its count includes its share of the bonds, so a formally empty shell has one too.", "What a shell has below the lowest energy that is counted, as in the 2s bands of N, O and F, is left out, so its count can be short.", "Energies are from the valence-band top, and states are counted down to −12 eV. A shell may have gaps between its marks, so its centre is a mean and needn't be a level. Weight in a distant band can pull a mark far out, and the centre too.", "The shares of the highest filled and the lowest empty state are means over any states that are degenerate with them. Those within 0.3 eV can differ, since a flatter band nearby can outweigh that state.", "The remaining notes are on the crystal's structure and ground state.", "r²SCAN puts Cu's and Ag's filled d levels too high, so such a compound's gap is typically 0.8 to 1.5 eV too narrow, and can close."], "caution": "Some of these results are doubtful; see the notes after them.", "structure": {"cell": {"a": 12.829, "b": 9.782, "c": 10.599, "beta": 105.9}, "sites": [["Ag", "4i", 0.4616, 0, 0.6298], ["Ag", "8j", 0.0065, 0.1529, 0.342], ["Ag", "8j", 0.0812, 0.3585, 0.1442], ["Ag", "8j", 0.1853, 0.1795, 0.8666], ["Ag", "8j", 0.2253, 0.3253, 0.6252], ["Si", "4i", 0.1052, 0, 0.1267], ["Si", "4i", 0.1997, 0, 0.6136], ["Si", "4i", 0.344, 0, 0.1244], ["O", "2a", 0, 0, 0], ["O", "4i", 0.2097, 0, 0.0651], ["O", "4i", 0.2482, 0, 0.7758], ["O", "4i", 0.2978, 0, 0.5423], ["O", "4i", 0.373, 0, 0.2842], ["O", "8j", 0.1103, 0.1363, 0.2144], ["O", "8j", 0.1131, 0.3613, 0.9307], ["O", "8j", 0.1253, 0.1367, 0.5665]], "relaxed_in": "r²SCAN", "starting_structure": "a measured one from the Crystallography Open Database"}, "values": {"filled_shells": {"Ag 4d": {"electrons_per_atom": 9.8, "centre_eV": -2.66, "lower_mark_eV": -4.5, "upper_mark_eV": -1.1}, "Si 3p": {"electrons_per_atom": 0.9, "centre_eV": -5.58, "lower_mark_eV": -7.5, "upper_mark_eV": -2.2}, "O 2p": {"electrons_per_atom": 5.2, "centre_eV": -4.13, "lower_mark_eV": -6.8, "upper_mark_eV": -1.1}}, "shares_within_0.3_eV_of_the_valence_band_top_percent": {"Ag 4d": 50, "O 2p": 45, "the rest": 5}, "shares_within_0.3_eV_of_the_conduction_band_bottom_percent": {"Ag 4d": 20, "O 2p": 14, "the rest": 66}, "shares_of_the_highest_filled_state_percent": {"Ag 4d": 50, "O 2p": 47, "the rest": 3}, "shares_of_the_lowest_empty_state_percent": {"Ag 4d": 22, "O 2p": 11, "the rest": 67}}, "ground_state": {"method": "r²SCAN", "program": "our DFT code", "energy_above_hull_meV_per_atom": 23, "magnetic_order": "none"}, "notes_on_the_results": {"notes": ["The rest of the states lies in shells that aren't named, such as most elements' outer s, or in no orbital, as between the atoms. At the conduction-band bottom it is so large that the named shells are a poor description. Most metals' empty p shells aren't projected on, so their neighbours' counts and shares take in part of that weight."]}, "run_times": {"this_property": ["Our DFT code, r²SCAN single point with density of states (45 atoms, 48 k-points, 384-point k-mesh for the density of states): 2.8 min on 16 vCPUs (AMD EPYC)."]}}